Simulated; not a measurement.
{"formula": "GdRu2", "space_group": "P6_3/mmc", "property": "magnetic moments under pressure", "method": {"name": "r²SCAN, from cells of slightly less and more volume with the shape and atoms relaxed, at 0 K", "program": "dft", "known_error": "In our tests of r²SCAN on three strongly magnetic metals, the net moment's fall with pressure was within 12% of the measured one in two of them, but three times too small in YFe₂, and in 29 crystals whose d ln m/d ln V was 1 or more, another meta-GGA found no magnetic order in half, and typically differed by a factor of two in the rest."}, "notes": ["The remaining notes are on the crystal's structure and ground state.", "r²SCAN can give a metal moments that are too large, or that the real one lacks, and can choose the wrong order."], "caution": "The crystal's structure or ground state is in some doubt; see the notes after the results.", "structure": {"cell": {"a": 5.271, "c": 8.928}, "sites": [["Gd", "4f", "1/3", "2/3", 0.0665], ["Ru", "2a", 0, 0, 0], ["Ru", "6h", 0.83, 0.66, 0.25]], "relaxed_in": "r²SCAN", "starting_structure": "a calculated one from the Open Quantum Materials Database"}, "values": {"log_moment_slope_with_log_volume": 1.06, "hydrostatic_bulk_modulus_GPa": 161}, "ground_state": {"method": "r²SCAN", "program": "dft", "energy_above_hull_meV_per_atom": 0, "magnetic_order": "ferrimagnetic"}, "notes_on_the_results": {"notes": ["With 2% less and more volume (steps of 0.02 in ln V), and the shape and atoms relaxed, in the same magnetic order, the pressure changes by +3.36 and −3.06 GPa, which is a bulk modulus of 161 GPa. Each 1% of volume changes a by 0.38% and c by 0.25%.", "The integral of the spin density's size, which is 2.89 μB per atom, changes by −2.19% when squeezed and by +2.06% when stretched, so d ln m/d ln V is 1.06. The net moment changes by +0.124 and −0.115 μB per formula unit.", "The remaining notes are on the crystal's structure and ground state.", "Learned potentials relaxed some other structures of this formula and put them higher, and DFT didn't calculate them, so one may still be lower."]}, "run_times": {"this_property": ["r²SCAN relaxation in a fixed cell, 7 runs (12 atoms, 600 k-points, spin-polarised): from 25 s (1 step) to 44 s (3 steps) on 16 vCPUs (AMD EPYC), summing to 4.2 min."]}}